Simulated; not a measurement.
{"formula": "Ti2PtIn", "space_group": "P4/mmm", "property": "magnetic ground state among collinear orders", "method": {"name": "r²SCAN", "program": "dft", "known_error": "On metals with no moment on V to Ni or in an f shell in our tests, it told rightly whether a magnet has a net moment or is an antiferromagnet in 4 of 7, gave moments to 7 of 18 that have no magnetic order, and made weak magnets' moments several times too large. Its competing phases and elements may have used any of our builds. Put on one zero, their energies agreed within 0.13 meV per atom in nine of ten, but about one magnetic run in fifty ended in another state."}, "notes": ["The moments are spins alone, and a site's is that within a sphere whose radius is about 0.4 of its atom's shortest bond.", "The values with spin–orbit coupling rest on a further run, with no atom moved and the spins started along c. All the others leave it out.", "r²SCAN can give a metal moments that are too large, or that the real one lacks, and can choose the wrong order."], "caution": "Some of these results are doubtful; see the notes after them.", "values": {"magnetic_order": "antiferromagnetic", "kind_of_order_is_decided_in_this_method": true, "net_moment_μB_per_formula_unit": 0.0, "site_moments_μB": {"Ti": [0.75, -0.75]}, "with_spin_orbit": {"sizes_of_spin_moments_μB": {"Ti": 0.76}}, "without_it_on_the_same_k_points": {"sizes_of_spin_moments_μB": {"Ti": 0.77}}, "list_of_orders": [{"order": "the ground state's order (spins opposed in none of the Ti–Ti pairs at 2.87 Å and all at 4.16 Å)", "energy_meV_per_magnetic_atom": -3.7}, {"order": "spins opposed in none of the Ti–Ti pairs at 2.87 Å and half at 4.16 Å", "energy_meV_per_magnetic_atom": -0.9}, {"order": "parallel spins", "energy_meV_per_magnetic_atom": 0}, {"order": "spins opposed in 1/4 of the Ti–Ti pairs at 2.87 Å and all at 4.16 Å", "energy_meV_per_magnetic_atom": 4.4}, {"order": "spins opposed in all of the Ti–Ti pairs at 2.87 Å and none at 4.16 Å (0.2 μB on Ti)", "energy_meV_per_magnetic_atom": 92}]}, "structure": {"cell": {"a": 4.057, "c": 4.16}, "sites": [["Ti", "2e", 0, 0.5, 0.5], ["Pt", "1a", 0, 0, 0], ["In", "1c", 0.5, 0.5, 0]], "relaxed_in": "r²SCAN", "starting_structure": "a calculated one from the Alexandria database"}, "ground_state": {"method": "r²SCAN", "program": "dft", "energy_above_hull_meV_per_atom": 52}, "notes_on_the_results": {"notes": ["By their coarse meshes of k-points, the list's energies can be several meV off.", "Spins are parallel out to 4.06 Å, and opposed in all of the Ti–Ti pairs at 4.16 Å and in all at 5.05 Å. The spins form alternating (001) layers, 4.2 Å apart.", "This is the lowest state found from 12 collinear starts. The list's distances and energies, per Ti, are from rougher runs with fewer k-points, on the structure relaxed from parallel spins. With the full k-points, and relaxed only where that promised a gain, this state lies 6.6 meV per Ti below parallel spins. Relaxing this order promised next to no gain, so its structure is the one to which the parallel start relaxed. The list leaves out further states, from +21 up."]}}